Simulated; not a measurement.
{"property": "binding of a point defect to a dislocation", "host": "Si", "host_structure": "diamond-cubic", "dislocation": "90° Shockley partial", "burgers_vector": "1/6⟨112⟩, 2.22 Å long", "line": "⟨110⟩", "glide_plane": "{111}", "form": "glide set, with the double-period reconstruction", "defect": "interstitial Ar", "series": ["Interstitials at the 90° Shockley partial (double period) in Si, by defect", "Interstitial Ar at the dislocations of Si, by dislocation", "Interstitial Ar at the 90° Shockley partial (double period) in diamond-cubic elements, by host"], "definition": "The defect's energy in the perfect crystal less that at its best place found at the core, each over the same cell without it, so that a positive value means attraction. The defect is defined by the atoms added and removed, and may take any shape. The main value has the Fermi level at the middle of each method's own gap, and on each side the charge that HSE06 makes stable there, among those found. The cores' own bands keep their filling.", "cell": "A periodic cell of 576 atoms, 15.4 Å long along the line, has two straight dislocations of opposite sign, joined by a ribbon of intrinsic stacking fault. Each lies 19 Å from the nearest other, and the cell was strained to cancel its mean stress, except along the line. One dislocation takes the defect.", "method": "Plane-wave PAW DFT in our DFT code, at 0 K, with no vibrations or spin–orbit coupling. Every run has a cutoff of 330 eV (the middle of its fade, and below the program's default for many elements) and Gaussian smearing of 0.01 eV. r²SCAN relaxed the structures, at its own lattice. The values in HSE06 and a dielectric-dependent r²SCAN hybrid (8.5% exact exchange, which is 1/ε∞ in r²SCAN) are single points on those. Each supercell's energy follows our DFT code's search for lower electronic states, magnetic ones included. The reference is a perfect supercell of 576 atoms with the same length along the line. Forces are under 0.02 eV/Å, at the k-point (¼, ¼, ¼). Charged cells have Kumagai and Oba's correction, with r²SCAN's static permittivity (a mean of 11.7), and the two cells are aligned by the potential at the atoms farthest from the cores. A charge counts only where our own test finds its carriers bound to the defect, and not spread through the cell or along a core. A carrier that only a hybrid's own relaxation would trap is missed.", "search": "At the core the learned potential PET-MAD made 96 relaxations, from unlike hollows and other places and from random leaps. At each charge of the main search another learned potential relaxed 76 starts. DFT relaxed 4 structures: the lowest of those. The perfect crystal was searched likewise, with 14 in DFT.", "known_errors": "This kind of calculation missed its small check against measurements. In Si, r²SCAN binds neutral O 44% and neutral B 90% more strongly than measured, and neutral Au 53% more weakly, though measurements average over sites. A weaker check of sites, mostly against images of nitride alloys, passed with 9 of 10: in eight cases in GaN, AlN and diamond (four from one experiment) r²SCAN puts the solute on the observed side of the core, as its size alone would, and in GaN it picks the dislocation that gathers more Al, but not the one that gathers more Mg. Binding energies in other hosts, and the charge levels, are unchecked. In 15 repeats, a cell with 1.8 times the atoms changed r²SCAN's binding by 0.025 eV (3%) on average, and by up to 0.08 eV (20%) for a charged dopant in GaAs. In 5, a longer line changed it by 0.016 eV (1%) on average. In 29 random cases, two searches from different seeds, one twice as wide and neither with exchanges of atoms, gave main values within 0.05 eV in 25. For a vacancy and an interstitial in SiC they differed by 0.6 and 0.7 eV (19 and 66%). In 6 cases the energy at some charge differed by over 0.1 eV, so the other charges and the levels are less sure. On 67 bindings in 14 semiconductors, r²SCAN in VASP differed by 0.024 eV (2%) on average, and at most by 0.18 eV (43%), for Cu in InP. That leaves out five in which VASP ended in another spin state, and those in which it gave no value. In 58 tests of r²SCAN, PBEsol and RPBE on small cells, these settings gave forces within 0.5% of those at 600 eV with the default cores.", "charge": {"at_the_core": 0, "in_the_perfect_crystal": 0}, "binding_energy_eV": {"r²SCAN": 3.09, "HSE06": 2.99, "dielectric-dependent r²SCAN hybrid": 3.12}, "agreement": "All find attraction. They span 0.13 eV, or 4% of their mean size.", "by_charge": {"+2": {"r²SCAN at the core": "not calculated", "r²SCAN in the perfect crystal": "4 Si at 2.40–2.95 Å, 0.0 μB, and metastable, as freeing carriers to a band gains 0.12 eV"}, "+1": {"r²SCAN at the core": "not calculated", "r²SCAN in the perfect crystal": "3 Si at 2.34–2.90 Å, 1.0 μB"}, "0": {"r²SCAN at the core": "12 Si at 2.74–3.42 Å, 0.0 μB", "r²SCAN in the perfect crystal": "10 Si at 2.55–2.83 Å, 0.0 μB", "binding_eV": {"r²SCAN": 3.09, "HSE06": 2.99}}, "−1": {"r²SCAN at the core": "not calculated", "r²SCAN in the perfect crystal": "5 Si at 2.55–3.11 Å, 1.0 μB"}, "−2": {"r²SCAN at the core": "not calculated", "r²SCAN in the perfect crystal": "8 Si at 2.70–3.20 Å, 0.0 μB, and metastable, as freeing carriers to a band gains 0.11 eV"}}, "charge_levels": {"about": "Transitions between the charges that count, in eV above the perfect crystal's valence edge, so with no shallow, hydrogen-like ones. HSE06 has only the charges that r²SCAN makes stable, or nearly so, in or near its gap, at the core or in the crystal. The core's are given only within the window in which the clean core stays neutral, as judged by the clean array's bands and by opening a bond to trap two carriers.", "r²SCAN": {"crystal's_gap": 0.77, "in_the_perfect_crystal": {"+1/0": 0.21, "0/−1": 0.75}, "window": [0.07, 0.59], "at_the_core": "none found", "binding_eV_with_the_Fermi_level_at_the_window's_ends": [2.95, 3.09]}, "HSE06": {"crystal's_gap": 1.15, "in_the_perfect_crystal": {"+2/+1": 0.14, "+1/0": 0.29}, "window": [0.09, 0.97], "at_the_core": "none found", "binding_eV_with_the_Fermi_level_at_the_window's_ends": [2.75, 2.99]}}, "by_place": {"about": "r²SCAN's binding at each unlike place that it relaxed, with the charge 0 there and in the perfect crystal.", "columns": ["x from the core's middle (Å)", "y", "the clean site's volume (% over the crystal's)", "nearest atoms", "binding (eV)"], "rows": [[1.4, 1.3, 3.4, "12 Si at 2.74–3.42 Å", 3.09], [-1.4, 0.9, 3.8, "10 Si at 2.65–3.15 Å", 2.5], [0.7, 0.7, 3.2, "12 Si at 2.89–3.53 Å", 2.05], [1.3, 2.3, 4.4, "8 Si at 2.76–3.43 Å", 1.85]]}, "structures_in_r²SCAN": {"about": "Of the main states. Atoms are given in Å from the guest, with z along the line, and at the core y normal to {111}. The crystal's nearest neighbours are 2.36 Å apart. An interstitial's clean site is the six nearest atoms of the clean cell. A Löwdin charge depends on its basis, and suits only a comparison of the two places.", "clean_core": {"period_ang": 7.7, "in_7.70_ang_of_line": {"rings_of_3_4_5_or_7_atoms": {"5": 4, "7": 8}, "atoms_without_their_four_usual_neighbours": {}}, "shortest_and_longest_bonds_ang": {"Si–Si": [2.31, 2.46]}, "least_and_greatest_bond_angle_deg": [94, 134]}, "at_the_core": {"ang_from_the_core's_middle": 1.9, "side": "away from the extra half-plane (stretched)", "clean_site's_Voronoi_volume_percent_over_the_crystal's": 3.4, "electron's_potential_energy_at_the_clean_site_over_the_far_atoms'_eV": -0.16, "nearest_atoms": "12 Si at 2.74–3.42 Å", "host_atoms_that_moved_over_0.3_bonds": 0, "Lowdin_charge_e": 0.22, "moment_added_to_the_cell_muB": 0.0, "atoms": ["Ar 0.00 0.00 0.00", "Si 2.60 -0.84 0.08", "Si -2.23 -0.83 -1.37", "Si 2.27 1.59 0.16", "Si -1.58 1.54 -1.69", "Si -0.67 -0.84 2.62", "Si -2.08 -1.79 0.93", "Si -1.21 1.51 2.30", "Si 0.90 2.28 -1.75", "Si 1.58 -1.78 -1.95", "Si 1.60 -1.60 2.11", "Si 1.05 2.34 2.13", "Si -2.54 2.26 0.35", "Si -0.70 -1.75 -2.92"]}, "in_the_perfect_crystal": {"nearest_atoms": "10 Si at 2.55–2.83 Å", "host_atoms_that_moved_over_0.3_bonds": 0, "Lowdin_charge_e": 0.3, "moment_added_to_the_cell_muB": 0.0, "relaxation_volume_from_the_cell's_pressure_ang3": 25.0, "atoms": ["Ar 0.00 0.00 0.00", "Si -2.40 -0.85 0.00", "Si 0.01 2.55 0.00", "Si 1.21 -0.85 2.07", "Si 1.21 -0.85 -2.07", "Si -2.30 1.63 0.00", "Si 1.16 1.63 1.99", "Si 1.16 1.63 -1.99", "Si -1.15 -1.64 1.99", "Si -1.15 -1.64 -1.99", "Si 2.31 -1.63 0.00"]}}, "run_times": ["r²SCAN relaxation of the host alone in the dipole's cell, with a search for lower electronic states, in our DFT code (576 atoms): 339 s on 32 vCPUs (AMD EPYC).", "a search of a defect's sites and shapes, with the learned potential PET-MAD, 2 runs (576 atoms): 258 to 399 s each on 16 vCPUs (AMD EPYC).", "r²SCAN relaxation of the defect in the dipole's cell, with a search for lower electronic states, in our DFT code, 4 runs (577 atoms): 26 to 109 s each on one H100.", "relaxations with a learned potential, and not DFT, 8 runs (577 atoms): 4 to 15 s each on one shared H100.", "HSE06 single point of the defect in the dipole's cell, with a search for lower electronic states, in our DFT code (577 atoms): 46 s on one H100.", "HSE06 single point of the host alone in the dipole's cell, with a search for lower electronic states, in our DFT code (576 atoms): 44 s on one H200.", "r²SCAN relaxation of carriers that the clean core traps, in the dipole's cell, with a search for lower electronic states, in our DFT code, 2 runs (576 atoms): 328 to 339 s each on 32 vCPUs (AMD EPYC).", "dielectric-dependent r²SCAN hybrid single point of the defect in the dipole's cell, with a search for lower electronic states, in our DFT code (577 atoms): 60 s on one H100.", "dielectric-dependent r²SCAN hybrid single point of the host alone in the dipole's cell, with a search for lower electronic states, in our DFT code (576 atoms): 54 s on one H200.", "r²SCAN relaxation of the host alone in the perfect supercell, with a search for lower electronic states, in our DFT code (576 atoms): 321 s on 32 vCPUs (AMD EPYC).", "r²SCAN relaxation of the defect in the perfect supercell, with a search for lower electronic states, in our DFT code, 14 runs (577 atoms): 27 to 116 s each on one H100.", "HSE06 single point of the defect in the perfect supercell, with a search for lower electronic states, in our DFT code, 5 runs (577 atoms): 46 to 53 s each on one H100.", "HSE06 single point of the host alone in the perfect supercell, with a search for lower electronic states, in our DFT code (576 atoms): 47 s on one H100.", "dielectric-dependent r²SCAN hybrid single point of the defect in the perfect supercell, with a search for lower electronic states, in our DFT code (577 atoms): 67 s on one H100.", "dielectric-dependent r²SCAN hybrid single point of the host alone in the perfect supercell, with a search for lower electronic states, in our DFT code (576 atoms): 56 s on one H200."]}